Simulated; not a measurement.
{"material": "amorphous Si₆₀La₄₀ oxide", "nominal_atomic_percent": {"La": 14.29, "O": 64.29, "Si": 21.43}, "how_its_cells_were_made": "The learned potential PET-MAD-S 1.6 cooled 6 melts of about 98 atoms (starting temperature 3800 to 4300 K) at 83 to 94 K/ps, with its pressure corrected to DFT's, to 45% of their starting temperature, and then to 300 K in a few ps. VASP, in r²SCAN+rVV10 without spin, then relaxed each glass's atoms and volume at 0 K. Springs kept the hot anions from pairing. So fast a quench leaves more disorder than a real glass has, and the composition may really crystallise or unmix.", "cell": "Number 1 of 6. One cell's values scatter about the glass's.", "atoms_in_the_cell": {"La": 14, "O": 63, "Si": 21}, "structure": {"method": "A learned potential's quench, last relaxed in r²SCAN+rVV10 by our DFT code.", "cubic_cell_side_angstrom": 11.206, "positions_angstrom": {"La": [[4.01, 8.62, 0.42], [3.19, 4.67, 2.43], [8.35, 1.41, 10.62], [5.77, 4.27, 11.19], [2.21, 1.39, 3.88], [0.41, 6.56, 10.79], [7.81, 9.81, 7.33], [2.62, 8.3, 5.24], [9.85, 3.31, 2.61], [10.9, 10.09, 1.56], [9.68, 6.9, 4.04], [4.42, 7.21, 8.28], [5.94, 2.24, 6.21], [10.11, 1.54, 6.51]], "O": [[9.2, 1.27, 3.66], [1.09, 7.13, 3.88], [10.37, 1.6, 0.88], [1.19, 1.45, 7.87], [8.18, 3.51, 0.58], [8.74, 10.59, 0.76], [4.8, 9.43, 9.35], [4.04, 9.28, 6.88], [1.1, 2.14, 10.51], [6.51, 6.54, 3.67], [6.83, 3.22, 9.24], [5.78, 4.39, 2.39], [8.33, 4.89, 3.33], [10.12, 9.33, 3.75], [7.6, 0.6, 5.61], [9.93, 10.54, 6.15], [3.26, 2.84, 8.53], [9.33, 3.87, 9.38], [1.42, 0.58, 1.65], [3.37, 1.66, 6.13], [1.25, 10.91, 9.96], [0.93, 9.14, 8.05], [3.38, 0.23, 8.38], [3.32, 3.98, 11.09], [5.77, 6.6, 6.57], [5.68, 7.03, 10.5], [8.12, 8.18, 10.89], [11.1, 8.26, 5.92], [7.38, 10.42, 3.34], [10.88, 7.58, 1.78], [6.53, 1.67, 3.51], [5.81, 11.18, 7.48], [9.55, 8.67, 8.21], [3.86, 6.72, 4.1], [7.9, 5.7, 10.44], [7.48, 10.51, 9.75], [8.29, 7.39, 6.01], [2.42, 6.6, 6.94], [6.01, 1.9, 0.83], [4.96, 11.2, 2.4], [4.03, 2.33, 2.76], [10.21, 1.01, 9.06], [10.88, 4.87, 4.24], [2.29, 3.96, 4.43], [10.26, 4.98, 0.47], [0.3, 2.48, 4.93], [7.9, 5.18, 7.54], [0.04, 6.63, 8.06], [8.26, 2.67, 7.2], [6.36, 4.08, 4.98], [2.34, 8.27, 10.03], [1.09, 3.1, 1.94], [1.12, 10.43, 4.83], [0.77, 4.47, 6.63], [11.14, 8.84, 10.59], [1.9, 6.36, 1.35], [2.02, 8.89, 2.03], [4.48, 5.01, 9.09], [5.23, 8.81, 3.2], [6.36, 9.58, 0.96], [7.19, 7.48, 8.46], [4.67, 6.78, 1.67], [1.8, 5.03, 9.04]], "Si": [[0.82, 4.05, 5.03], [4.54, 10.35, 8.04], [1.31, 5.66, 7.59], [10.89, 8.19, 7.57], [6.72, 4.87, 3.62], [5.09, 7.15, 3.18], [1.23, 7.49, 2.33], [7.3, 6.59, 6.98], [6.06, 10.02, 2.52], [0.79, 1.89, 0.91], [0.58, 1.08, 9.38], [7.77, 0.67, 4.01], [10.88, 9.75, 5.1], [7.69, 9.72, 11.13], [3.19, 4.15, 9.49], [2.83, 1.55, 7.65], [7.21, 7.13, 10.07], [8.03, 3.79, 8.33], [8.98, 4.54, 10.85], [5.39, 1.62, 2.27], [1.15, 9.33, 9.65]]}}, "density": {"method": "The volume that VASP's r²SCAN+rVV10 gave after the learned potential's quench.", "known_error": "It was 4% from the measured density (root mean square) in 45 oxide glasses and dense films.", "g_per_cm3": 4.18}, "thermal_conductivity": {"method": "Calculated by the harmonic theory of Allen and Feldman, in r²SCAN+rVV10 without spin, by our plane-wave PAW DFT code. That relaxed the cell's atoms again at its volume, to 0.003 eV/Å, and found its force constants by perturbation theory, at 500 eV and Γ. They were interpolated to 4×4×4 wavevectors, with the long-ranged forces of the Born charges. A mode's diffusivity sums its couplings to the others by the heat flux, and we gave that sum's delta function a Gaussian's standard deviation of 1.3 meV, which is four spacings of the lower half of the modes. The modes have Bose–Einstein statistics, and the structure is frozen at every temperature. Anharmonicity, the long free paths of sound waves, any electrons' heat and a film's interfaces are left out.", "known_error": "It usually reads low, and it failed its check on films. For about 55 bulk oxide glasses at room temperature, it gave a median 0.8 of the measured value, and 0.65 to 1.1 for eight in ten. About a quarter of those were measured as diffusivities, which we multiplied by our own heat capacities. For 19 oxide and nitride films the median was 0.8 too, but that range was 0.5 to 1.6, and it predicted the changes between one laboratory's films no better than assuming none. In–Zn and In–Ga–Zn oxides read 0.45 to 0.75, and no oxide of Hf or Zr could be checked. Other temperatures are nearly unchecked, and the cold values can be much lower still, as Si₃N₄'s was at 100 K.", "cautions": ["Some of these results are doubtful; see the notes after them."], "at_300_k_w_per_m_k": 0.605, "along_x_y_and_z_at_300_k_w_per_m_k": [0.555, 0.675, 0.585], "by_temperature_w_per_m_k": {"100 K": 0.347, "150 K": 0.449, "200 K": 0.518, "250 K": 0.568, "300 K": 0.605, "400 K": 0.656, "500 K": 0.688, "600 K": 0.709}, "notes_on_the_results": {"cautions": ["In this cell, some interpolated modes away from Γ are imaginary, and are left out."]}}, "dielectric_response": {"method": "Perturbation theory in r²SCAN+rVV10 by our DFT code, on a shifted 2×2×2 mesh, with the ions' part from the harmonic modes at Γ. One soft mode can dominate that part in a cell.", "known_error": "These weren't themselves checked against measurements. In 356 oxide cells both constants were a median 2% above those of a method in VASP, whose static constant erred by about 25% against measured oxides. That one was 1.6 to 1.8 times too high for five of nine films with much La or Zr, and only 0.4 to 0.6 of the four highest measured constants, those of Nb₂O₅, SrTa₂O₆, LaLuO₃ and a bismuth borate.", "electronic_dielectric_constant": 3.04, "static_dielectric_constant": 12.8, "mean_born_charges_e": {"La": 3.99, "O": -1.96, "Si": 3.21}}, "run_times": ["r²SCAN+rVV10 relaxation, perturbation theory with a field and Allen–Feldman sums in our DFT code (98 atoms): 680 s on 16 vCPUs (AMD EPYC)."]}